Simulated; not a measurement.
{"formula": "TlCr5Se8", "space_group": "C2/m", "property": "Bader charges", "method": {"name": "r²SCAN, with Bader's analysis of the density", "program": "our DFT code", "known_error": "In our tests on over 100 crystals, our DFT code's and VASP's mean charges of an element differed by 0.01 e in the median, and by about 0.3 e at most, in perchlorates, where our DFT code's match a calculation with all the electrons."}, "notes": ["Sites are numbered by element in the order of the structure's list, and are given only where an element's atoms differ by 0.05 e or more.", "A Bader charge is not an oxidation state: in a salt it's usually smaller, and in an alloy it also counts how the atoms share the space.", "Our own script averages the atoms' charges, and gives any maximum of the density on a bond between two like atoms of a non-metal or metalloid to those atoms.", "The values leave out spin–orbit coupling.", "The remaining notes are on the crystal's structure and ground state.", "r²SCAN can choose the wrong magnetic order, or give one to a crystal that really has none."], "caution": "The crystal's structure or ground state is in some doubt; see the notes after the results.", "values": {"mean_charges_e": {"Tl": 0.67, "Cr": 1.25, "Se": -0.87}, "charges_of_unlike_sites_e": {"Se1": -0.87, "Se2": -0.95, "Se3": -0.8, "Se4": -0.84}, "mean_basin_volumes_Å3": {"Tl": 31.5, "Cr": 10.7, "Se": 27.4}}, "structure": {"cell": {"a": 18.949, "b": 3.665, "c": 9.089, "beta": 105.32}, "sites": [["Tl", "2a", 0, 0, 0], ["Cr", "2d", 0, 0.5, 0.5], ["Cr", "4i", 0.1578, 0, 0.4743], ["Cr", "4i", 0.2044, 0, 0.8343], ["Se", "4i", 0.0761, 0, 0.6515], ["Se", "4i", 0.2619, 0, 0.3441], ["Se", "4i", 0.3299, 0, 0.0109], ["Se", "4i", 0.4164, 0, 0.6775]], "relaxed_in": "r²SCAN", "starting_structure": "a measured one from the Crystallography Open Database"}, "ground_state": {"method": "r²SCAN", "program": "our DFT code", "energy_above_hull_meV_per_atom": 0, "magnetic_order": "ferromagnetic"}, "notes_on_the_results": {"notes": ["The remaining notes are on the crystal's structure and ground state.", "The gap depends on the magnetic order: on the k-points of the final runs in r²SCAN, an order with opposed spins at +3.5 meV per Cr has a gap about 0.4 eV wider than the given order's.", "Without a U, the gap in r²SCAN of a compound with moments on an open d shell can be several times too narrow."]}, "run_times": {"this_property": ["Our DFT code, r²SCAN single point with Bader charges (14 atoms, 150 k-points, spin-polarised): 53 s on 16 vCPUs (AMD EPYC)."]}}